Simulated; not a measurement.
{"formula": "HfZrSi2O8", "space_group": "I-4m2", "property": "piezoelectric response", "method": {"name": "r²SCAN, from the Berry phases and stresses of strained cells, the Born charges and the vibrations at Γ, at 0 K", "program": "dft", "known_error": "In our tests of r²SCAN on three crystals like wurtzite, d₃₃ was 2 to 20% from the measured one, and a soft crystal's coefficients, or those whose electrons' and atoms' parts largely cancel, can be much further off."}, "notes": ["The coefficients are the independent ones of one domain, in Voigt's notation, with x along a and y in the plane of a and b. e is for a held strain, and d for a free crystal. Both change sign in the inverted crystal.", "The values leave out spin–orbit coupling.", "The remaining notes are on the crystal's structure and ground state.", "The gap in r²SCAN is typically 20 to 30% too narrow, by our tests."], "caution": "Some of these results are doubtful; see the notes after them.", "values": {"largest_longitudinal_e_C_per_m2": 0.02, "largest_longitudinal_d_pC_per_N": 0.1, "largest_shear_d_pC_per_N": 0.2, "size_of_hydrostatic_d_pC_per_N": 0.0, "largest_longitudinal_g_mV_m_per_N": 0.7, "largest_thickness_coupling_k2_percent": 0.0, "largest_shear_thickness_coupling_k2_percent": 0.0, "largest_clamped_film_e31f_C_per_m2": 0.03, "largest_harvesting_figure_GPa": 0.01, "e_C_per_m2": {"e15": 0.02, "e31": 0.0}, "d_pC_per_N": {"d15": 0.2, "d31": 0.0}, "elastic_constants_GPa": {"C11": 434, "C12": 68.2, "C13": 155, "C33": 491, "C44": 113, "C66": 51.2}}, "structure": {"cell": {"a": 6.603, "c": 5.98}, "sites": [["Hf", "2a", 0, 0, 0], ["Zr", "2c", 0, 0.5, 0.25], ["Si", "2b", 0, 0, 0.5], ["Si", "2d", 0, 0.5, 0.75], ["O", "8i", 0.1836, 0, 0.6804], ["O", "8i", 0.315, 0, 0.0712]], "relaxed_in": "r²SCAN", "starting_structure": "a calculated one from the Alexandria database"}, "ground_state": {"method": "r²SCAN", "program": "dft", "energy_above_hull_meV_per_atom": 0, "magnetic_order": "none"}, "notes_on_the_results": {"notes": ["The longitudinal e is largest in size along (x, y, z) = (0.82, 0.00, 0.58), at +0.02 C/m². Of that, 0.00 comes from the electrons with the atoms held, and +0.02 from the atoms' shifts.", "A plate's most nearly longitudinal thickness vibration has a coupling k² of under 0.1%, however the plate is cut. A shear thickness vibration's k² is under 0.1% in any cut.", "In a film that its substrate holds in the plane, the transverse coefficient e₃₁,f, which is the charge on its faces for a stretch in the plane, is up to 0.03 C/m² in size, with the film's normal along (x, y, z) = (0.85, 0.00, 0.53). The harvesting figure e₃₁,f²/ε is under 0.1 GPa.", "In size, the largest longitudinal d is 0.1 pC/N, along (x, y, z) = (0.82, 0.00, 0.58). The largest voltage coefficient g of a plate with electrodes on its faces, which is d over the free crystal's permittivity, both along its normal, is 0.7 mV m/N, along (x, y, z) = (0.81, 0.00, 0.58). The largest shear coefficient of any cut is 0.2 pC/N in size, with the field along a, and the shear in a plane that contains the field. The crystal isn't polar, so an equal pressure on all sides gives no polarisation.", "No total e here reaches 0.1 C/m², and two programs' values can differ by 0.02 C/m², so e and the figures that follow from it are rough."]}, "run_times": {"this_property": ["r²SCAN DFPT Γ-point phonons, permittivity and Born charges with their ground state (12 atoms, 4×4×4 k-mesh, further k-points of its own for the field's response): 17 s on 16 vCPUs (AMD EPYC).", "r²SCAN single point with Berry-phase polarisation, 5 runs (12 atoms, 5×5×5 k-mesh): 9 to 14 s each on 4 vCPUs (AMD EPYC), summing to 58 s.", "Together these used 8.4 vCPU-minutes."]}}